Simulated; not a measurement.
{"formula": "CuC3NH4I", "space_group": "P-1", "property": "point defect", "of": {"defect": "O on N's site"}, "method": {"name": "HSE06 supercell at one k-point, with the atoms held where r²SCAN+rVV10 left them after a search in PBEsol, and corrected for its size", "program": "VASP 6.6.1, with our DFT code for the band gap and the permittivities, and pydefect 0.10.1 for the correction"}, "notes": ["Charges from +1 to −1 were calculated, in a supercell of 100 atoms whose images lie 10.3 Å apart. There, at one mean-value k-point, away from Γ, VASP relaxed nine defect structures with PBEsol, and then, with r²SCAN+rVV10, the best at each charge that the defect held. A relaxation stops, often at its first step in the second functional, once it is predicted to gain under 4 meV more in the first or 8 meV in the second, and that gain is counted. One that runs out of steps may have up to 50 meV left. The size correction (after Kumagai and Oba) uses a static permittivity of 4.2 to 5.9 by axis.", "Only the nearest neighbours are listed, so longer bonds may be left out.", "The remaining notes are on the crystal's structure and ground state.", "Another structure of this formula may hold other molecules, as an isomer does, and then isn't a form of the same compound.", "r²SCAN binds monovalent Cu in halides too weakly against divalent Cu and the metal, by 0.3 to 0.5 eV for each Cu atom in our tests against measurement. So it makes the real CuCl, CuBr and CuI unstable, and halides with less Cu too stable.", "r²SCAN+rVV10 puts Cu's and Ag's filled d levels too high, so such a compound's gap is typically 0.6 to 1.1 eV too narrow, and can close."], "caution": "Some of these results are doubtful; see the notes after them.", "values": {"host_band_gap_eV": 2.03, "stable_charges": [0], "further_charges_may_be_stable": true, "transition_levels": []}, "structure": {"cell": {"a": 4.204, "b": 7.983, "c": 8.173, "alpha": 111.43, "beta": 102.87, "gamma": 93.07}, "sites": [["N", "2i", 0.1155, 0.1502, 0.1651], ["H", "2i", 0.1502, -0.0078, 0.7299], ["H", "2i", 0.2705, 0.4176, 0.032], ["H", "2i", 0.3819, 0.6455, 0.8532], ["H", "2i", 0.5077, 0.2731, 0.9037], ["Cu", "2i", 0.2769, 0.3587, 0.404], ["C", "2i", 0.0817, 0.9958, 0.8513], ["C", "2i", 0.1998, 0.1461, 0.0137], ["C", "2i", 0.4131, 0.3055, 0.0239], ["I", "2i", 0.1716, 0.6832, 0.407]], "relaxed_in": "r²SCAN+rVV10", "starting_structure": "a measured one from the Crystallography Open Database"}, "ground_state": {"method": "r²SCAN+rVV10", "program": "our DFT code", "energy_above_hull_meV_per_atom": 189, "magnetic_order": "none"}, "notes_on_the_results": {"notes": ["VASP then ran HSE06 on three of the defect's structures and on the perfect cell, with the atoms held. Those are the states that were stable in r²SCAN or might become so, and the hybrid hasn't tested any other charge. The valence-band top is the perfect cell's highest level, moved by r²SCAN's step from its k-point to the true top, and the gap of 2.0 eV is HSE06's by our DFT code. These values leave out spin–orbit coupling, which narrows the ground state's gap by 0.06 eV.", "A charge of +1 isn't counted, since its last carriers may belong to the host, and stay near the defect only in so small a cell. But it may be a real state of the defect.", "As the Fermi level rises through the gap, the defect's charge seems to go from +1 to 0. (+1/0) isn't settled, and came out 0.03 eV above the valence-band top and 2.00 eV below the conduction-band bottom. No negative state was found to be stable in the gap (though the crossing (0/−1) lies only 0.28 eV inside the conduction band).", "Counting from the valence-band top, the study from r²SCAN+rVV10's energies, in the same gap, has no level in the gap.", "At a charge of +1, it has 2 C at 1.35 Å, where N had 2 C at 1.35 Å, and one Cu atom has moved 1.0 Å away from the defect's site. At a charge of 0, with one unpaired electron and 79% of the atoms' spin on one N, one O and two C, it has 2 C at 1.38 Å, where N had 2 C at 1.35 Å, and one Cu atom has moved 0.9 Å away from the defect's site.", "At a charge of +1, HSE06 leaves a force of 1.2 eV/Å, net of any in the perfect cell, on an atom, so that state might gain up to some tenths of an eV by relaxing.", "At a charge of −1 the extra electrons spread widely from each of the search's usual starting structures that settled in PBEsol, whose conduction band lies too low. So three distorted starting structures were relaxed again at a k-point where that band lies 0.05 eV higher. None gave a settled structure with those electrons localised in the gap. A DX centre isn't ruled out.", "The remaining notes are on the crystal's structure and ground state.", "Its volume ends 6% smaller than in the measured structure from which it began. The calculation leaves out thermal and zero-point expansion.", "Another structure of this formula, a measured one (COD 7217320) in space group Pcca, lies 5 meV per atom below the crystal."], "on_the_method": {"known_error": "Twenty donors' levels were 0.13 eV from measured ones on average, but the eight deeper than 0.1 eV were 0.3 off and the worst 1.2."}}, "run_times": {"this_property": ["Our DFT code, r²SCAN single point (20 atoms, 48 k-points): 27 s on 4 vCPUs (Intel Xeon).", "Our DFT code, r²SCAN single point (20 atoms, 168 k-points): 22 s on 16 vCPUs (Intel Xeon).", "Our DFT code, r²SCAN single point with band energies, 4 runs (20 atoms): from 8 s (48 k-points, bands at 30 k-points) to 12 s (48 k-points, bands at 170 k-points) on 16 vCPUs (Intel Xeon), summing to 41 s.", "Our DFT code, HSE06 single point with band energies (20 atoms, 72 k-points, bands at 6 k-points): 5.3 min on 16 vCPUs (Intel Xeon).", "Our DFT code, r²SCAN DFPT Γ-point phonons, permittivity and Born charges with their ground state (20 atoms, 112 k-points, further k-points of its own for the field's response): 2.0 min on 16 vCPUs (Intel Xeon).", "pydefect, finite-size charge corrections, 10 runs: 2 to 4 s each on 4 vCPUs (AMD EPYC), summing to 25 s.", "Its runs, timed or not, include those on the perfect crystal, and the semilocal search for the defect's structures."]}}